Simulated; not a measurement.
{"formula": "TiSn2O6", "space_group": "P4_2/mnm", "property": "Bader charges", "method": {"name": "r²SCAN, with Bader's analysis of the density", "program": "our DFT code", "known_error": "In our tests on over 100 crystals, our DFT code's and VASP's mean charges of an element differed by 0.01 e in the median, and by about 0.3 e at most, in perchlorates, where our DFT code's match a calculation with all the electrons."}, "notes": ["A Bader charge is not an oxidation state: in a salt it's usually smaller, and in an alloy it also counts how the atoms share the space.", "Our own script averages the atoms' charges, and gives any maximum of the density on a bond between two like atoms of a non-metal or metalloid to those atoms.", "The values leave out spin–orbit coupling.", "The remaining notes are on the crystal's structure and ground state.", "The gap in r²SCAN is typically 20 to 30% too narrow, by our tests."], "structure": {"cell": {"a": 4.704, "c": 9.383}, "sites": [["Ti", "2a", 0, 0, 0], ["Sn", "4e", 0, 0, 0.3338], ["O", "4f", 0.2971, 0.2971, 0], ["O", "8j", 0.3089, 0.3089, 0.3395]], "relaxed_in": "r²SCAN", "starting_structure": "a calculated one from the Open Quantum Materials Database"}, "values": {"mean_charges_e": {"Ti": 2.41, "Sn": 2.62, "O": -1.27}, "mean_basin_volumes_Å3": {"Ti": 6.9, "Sn": 9.8, "O": 12.9}}, "ground_state": {"method": "r²SCAN", "program": "our DFT code", "energy_above_hull_meV_per_atom": 33, "magnetic_order": "none"}, "run_times": {"this_property": ["Our DFT code, r²SCAN single point with Bader charges (18 atoms, 192 k-points): 12 s on 4 vCPUs (AMD EPYC)."]}}